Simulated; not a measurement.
{"formula": "Co2NiZnN", "space_group": "P4/mmm", "property": "orbital make-up of the electronic states", "method": {"name": "r²SCAN, with Löwdin's projections of the states", "program": "our DFT code", "known_error": "In our tests on 61 crystals, our DFT code and VASP agreed within 0.05 eV on a centre and 1 point on a share nine times in ten, but another choice of orbitals often changes a share by 10 to 60% of itself, and typically moves a centre by 0.1 eV, or by 0.3 for an early metal's d and 0.7 for a metal's p."}, "notes": ["Our DFT code projects the states on free atoms' orbitals, made orthogonal by Löwdin's method, and our own script averages over energy, so counts and shares are approximate.", "A shell's centre is the mean energy of the middle 80% of its filled states, over all its element's atoms, and its marks are the means around their 10% and 90% points. Its count includes its share of the bonds, so a formally empty shell has one too.", "What a shell has below the lowest energy that is counted, as in the 2s bands of N, O and F, is left out, so its count can be short.", "In our tests against measurement (in arXiv:1505.05245 and arXiv:2007.11150), r²SCAN put the d states of Zn and Cd 1.6 to 3.2 eV too high.", "Energies are from the Fermi level, and states are counted down to −12 eV, or −17 for Zn 3d. A shell may have gaps between its marks, so its centre is a mean and needn't be a level. Weight in a distant band can pull a mark far out, and the centre too.", "Densities of states are of both spins, and are converged to about 5%, except beside narrow peaks and in dips. Those at the Fermi level are averaged over about 0.1 eV, so beside a steep edge they take in its tail.", "The rest of the states lies in shells that aren't named, such as most elements' outer s, or in no orbital, as between the atoms. Most metals' empty p shells aren't projected on, so their neighbours' counts and shares take in part of that weight.", "The remaining notes are on the crystal's structure and ground state.", "r²SCAN can give a metal moments that are too large, or that the real one lacks, and can choose the wrong order.", "r²SCAN puts the magnetic metals Cr, Fe and Co too low in energy beside many of their compounds, so this crystal's energy above the hull may be too high."], "structure": {"cell": {"a": 3.729, "c": 3.741}, "sites": [["Co", "2e", 0, 0.5, 0.5], ["Ni", "1a", 0, 0, 0], ["Zn", "1c", 0.5, 0.5, 0], ["N", "1b", 0, 0, 0.5]], "relaxed_in": "r²SCAN", "starting_structure": "a calculated one from the Alexandria database"}, "values": {"filled_shells": {"Co 3d": {"electrons_per_atom": 7.8, "centre_eV": -2.51, "lower_mark_eV": -5.4, "upper_mark_eV": -0.8}, "Ni 3d": {"electrons_per_atom": 8.8, "centre_eV": -2.41, "lower_mark_eV": -5.0, "upper_mark_eV": -1.1}, "Zn 3d": {"electrons_per_atom": 10.0, "centre_eV": -7.55, "lower_mark_eV": -7.8, "upper_mark_eV": -7.1}, "N 2p": {"electrons_per_atom": 4.4, "centre_eV": -7.26, "lower_mark_eV": -8.9, "upper_mark_eV": -3.4}}, "states_at_the_fermi_level_per_eV_per_atom": 0.4, "mean_states_per_eV_per_atom_in_ranges_from_the_fermi_level": {"−1.5 to 0 eV": 0.87, "−0.3 to 0 eV": 0.32, "0 to 0.3 eV": 0.59, "0 to 1.5 eV": 0.51}, "shares_at_the_fermi_level_percent": {"Co 3d": 72, "Ni 3d": 17, "N 2p": 4, "the rest": 6}, "states_at_the_fermi_level_per_eV_per_atom_of_its_element": {"Co 3d": 0.72, "Ni 3d": 0.34, "Zn 3d": 0.002, "N 2p": 0.085}}, "ground_state": {"method": "r²SCAN", "program": "our DFT code", "energy_above_hull_meV_per_atom": 16, "magnetic_order": "ferromagnetic"}, "notes_on_the_results": {"notes": ["Within 1.5 eV of the Fermi level the density of states, per eV and atom and averaged over about 0.1 eV, is highest (1.52) at −1.15 eV. Within 1.5 eV of the Fermi level it is lowest (0.31) at −0.15 eV."]}, "run_times": {"this_property": ["Our DFT code, r²SCAN single point with density of states (5 atoms, 10×10×10 k-mesh, 18×18×18 k-mesh for the density of states, spin-polarised): 26 s on 16 vCPUs (AMD EPYC)."]}}